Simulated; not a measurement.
{"material": "amorphous SiO₂/largely crystalline HfO₂ with an oxide layer of 75% Mg and 25% Ga", "family": "dipole layers between amorphous silica and largely crystalline hafnia", "design": {"dopant": "Ga", "codopant": "Mg", "share": 75}, "added_cations_1e14_per_cm2": {"Ga": 1.81, "Mg": 5.44}, "method": "Learned potentials made this structure. NEP89 quenched the two films, and PET-MAD relaxed them, and then, with every mass set to 25 u, melted the middle of the stack at 5000 K, held it at 3200 K for 4.5 ps, cooled it to 1400 K in 9 ps and then to 100 K, and relaxed it. r²SCAN in our DFT code at 500 eV (PAW, Γ point, dipole correction) then relaxed it for up to 12 steps, towards 0.12 eV/Å. Atoms tagged 0 stayed where the potentials put them, and those tagged 2 moved as one body. The undoped stacks' and crystalline oxides' values were calculated beforehand in our DFT code, with the same PAW files. A threshold shift is the vacuum step of a blank, which is the same stack with a layer of HfO₂, less this stack's.", "check_against_measurements": {"summary": "This method missed its check against measured shifts twice. At first, against the stack with no layer, only three of La, Al, Y, Mg and Sc had the right sign, where four were asked. The blank was brought in after that, and Ti, Ta, Sr and three lanthanides were tried, the last with Y standing in for them in the melt. Differences between layers were then 0.32 V off (root mean square), where 0.25 was allowed and predicting no change gives 0.44. Against the blank, ten of the 11 shifts were too negative, and two of the three measured as positive weren't reproduced. The most negative shift was about twice the largest reported for it, and for the four new elements with negative measured shifts, differences were no better than predicting none. So the check supports a large change's direction, and not its size. Most measured doses are unknown, and two values are inferred from abstracts. The other elements, and the gap, thickness and energy, are unchecked.", "properties": {"threshold shift": {"bar": "missed, with differences between layers 0.32 V off, where 0.25 was allowed and predicting no change gives 0.44, and two of three measured positive shifts not reproduced", "least_change_taken_as_resolved": "0.75 V"}}}, "limits": "There is no silicon channel, gate metal or fixed charge, and the layer was put at the interface by hand. The potentials have no explicit long-range electrostatics. PET-MAD's energies favour large dipoles more than r²SCAN's do, so it probably exaggerates differences between layers. The slab's free faces can set its gap. The melt's height is fixed by an assumed volume for each oxide, which the added thickness mostly repeats.", "zero_of_the_shifts": "The blank only adds HfO₂ to HfO₂, which should shift nothing, yet its vacuum step lies 0.26 ± 0.05 V from that of the stack with no layer, for an unknown cause. So the zero of these shifts is unsure by about that much, and those from the blank were mostly more negative than the measured ones. This layer's mean shift is negative from the blank and positive from the stack with no layer, so the calculation doesn't show which way it moves a threshold.", "cells": 128, "threshold_shift_V": {"mean": -0.257, "standard_error": 0.077}, "added_thickness_angstrom": {"mean": 1.627, "standard_error": 0.021}, "slab_gap_r2SCAN_plus_HSE06_opening_eV": {"mean": 4.904, "standard_error": 0.041}, "energy_per_cation_from_crystalline_oxide_eV": {"mean": 0.085, "standard_error": 0.032}, "single_cells_shifts_V": [0.17, 0.07, 0.24, -1.09, -0.11, 1.58, 0.37, 0.1, -0.23, -1.53, -1.8, -0.46, 0.25, -1.14, 1.73, 0.52, -0.32, 0.72, 0.82, 0.23, -1.43, -1.11, -0.75, 0.14, -0.81, -0.42, -1.17, 2.11, 0.97, 1.0, -0.26, -1.42, -0.01, 0.06, 0.51, -0.22, -0.39, 0.66, 0.04, -1.57, 0.28, 1.35, -0.42, -1.46, -1.95, -0.58, -0.21, 0.52, -0.02, -1.48, 0.76, 0.31, 0.39, -0.47, -0.22, -0.11, -0.64, -0.9, 0.15, -0.19, 0.11, -0.91, 0.22, 0.41, -1.76, -1.1, -0.0, 0.07, 0.08, 0.12, 1.03, 2.0, 1.06, 0.64, -1.12, 0.21, -0.79, -1.28, -0.61, -1.43, -0.59, -0.22, -0.97, -0.12, 0.7, 0.43, -1.45, 0.56, -0.88, -0.56, -0.74, -1.17, -0.3, 1.27, 0.71, -1.43, -0.85, 0.37, -0.63, -0.96, -0.91, -0.99, 1.13, -0.65, 1.04, -1.65, -1.18, -0.22, -0.41, -1.34, -0.2, -1.09, 0.45, -0.29, -0.15, -0.4, -2.09, -0.52, 0.25, -0.73, -0.28, -0.27, 1.1, -0.58, -2.0, -1.38, 0.1, -0.97], "report": "Means over 128 cells, each ± its standard error. Learned potentials melted, quenched and relaxed them, and r²SCAN relaxed their middles further.\nThreshold shift from the blank: −0.26 ± 0.08 V. Single cells scatter by 0.87 V, with quartiles of −0.91, −0.23 and +0.26 V.\nThat is a dipole of −0.09 ± 0.03 D for each added cation, counted positive where the hafnia's side is positive.\nFrom the stack with no layer, the shift would be +0.01 ± 0.08 V. The check against measurements didn't settle which zero is better. Of its oxygens, 43% also bind Si and 56% Hf. Its depths have a standard deviation of 1.8 Å.\nMg: effective coordination number 4.2, with Mg–O bonds of 2.02 Å. Of its oxygens, 54% also bind Si and 57% Hf. Its depths have a standard deviation of 1.9 Å.\nAgainst the stack with no layer, Si–O–Si bridges change by −2.9 ± 0.2 a cell, and oxygens on just one Si by +6.0 ± 0.4. Against the blank, whose HfO₂ itself opens about two bridges, they change by −0.9 ± 0.2 and +1.9 ± 0.4.\nThickness added to the stack with no layer: +1.63 ± 0.02 Å. The melt was held 1.65 Å taller, by an assumed 22.8 Å³ for each added cation with its oxygen, so this thickness mostly repeats an input.\nGap of the whole slab: 4.90 ± 0.04 eV, against 5.09 in the blank. It is r²SCAN's mean of 3.81 eV, plus the 1.10 eV that HSE06 adds in 4 of the cells.\nIn r²SCAN the highest filled state lies 95% on O, with 26% in the two unmelted outer layers. In r²SCAN the lowest empty state lies 49% on O, 37% on Hf, 5% on Si, with 50% in the two unmelted outer layers. A state's shares are as our DFT code divides it among the atoms, and another division would give other shares.\nEnergy to take in a cation from Ga₂O₃ (space group 12, relaxed in r²SCAN in VASP) and MgO (space group 225, relaxed in r²SCAN in VASP): +0.09 ± 0.03 eV. It includes what the fast quench leaves in the glass.\nr²SCAN's root mean square force on the melted atoms was 0.17 eV/Å before it relaxed them. The largest force left in a cell has a median of 0.10 eV/Å, and is at most 0.92.", "run_times": ["melt and quench of 2 cells with the learned potential PET-MAD, 64 runs (161 atoms): 2,047 to 5,762 s each on 4 vCPUs (AMD EPYC, Intel Xeon).", "r²SCAN relaxation in our DFT code, 128 runs (161 atoms): 95 to 1,109 s each on 16 vCPUs (AMD EPYC, Intel Xeon).", "HSE06 single point in our DFT code, 4 runs (161 atoms): 437 to 727 s each on 16 vCPUs (AMD EPYC, Intel Xeon)."]}